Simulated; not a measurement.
{"film": "Mo", "face": "Mo(110)", "precursor": "MoH2Cp2", "co_reactants": ["H2O2"], "abbreviations": {"CpH": "cyclopentadiene, C5H6", "Cp": "cyclopentadienyl, C5H5"}, "about": "A calculated cycle of thermal atomic layer deposition (ALD), in growth on one face of the film itself, so it says nothing of nucleation on another material. Its values are calculated, and use a measurement only where they say so. The precursor and the process may never have been tried, and volatility wasn't calculated. * marks an adsorbed species, (g) a gas and (s) a solid. Formulas show which atoms are joined, and no multiple bonds.", "caveat": "In rev-vdW-DF2's tests of this slab with Cl, CO and an adatom, a finer k-mesh than the energies' moved an energy of adsorption by up to 0.03 eV (1.5%), a wider cell (where the site was the same) by 0.02 eV (0.8%), and more held layers by 0.02 eV (0.9%), where the percentages are of those energies' mean size. ", "series": ["Thermal ALD on Mo(110) with H2O2, in which the metal's precursor changes", "Thermal ALD on Mo(110) from MoH2Cp2, in which the co-reactant changes", "Thermal ALD from MoH2Cp2 and H2O2, in which the film or its face changes"], "conditions": "MoH2Cp2 at 10 Pa for 2 s, then H2O2 at 100 Pa for 10 s, each followed by 5 s in vacuum.", "method": {"slab": "The slab was cut from the crystal at rev-vdW-DF2's lattice (a = 3.149 Å), and is 6.7 Å thick, with its lowest 50% of atoms held.", "dft": "Plane-wave PAW DFT in our DFT code. Each adsorbed fragment and each step was calculated alone on a slab about 11 to 14 Å wide. Learned potentials proposed poses and paths, and rev-vdW-DF2 gave the structures and the adsorbates' harmonic vibrations. r²SCAN+rVV10, optB88-vdW and RPBE are single points on those. optB88-vdW is close kin to rev-vdW-DF2, so their agreement shows little. RPBE has no dispersion, and can leave a molecule unbound on those structures, which acts as a false barrier to its landing, so its kinetics means little for bulky precursors.", "network": "The steps were listed by rule: the loss of each ligand, the scissions of small fragments, chosen transfers of H and of ligands, and the ways to volatile products. A step outside that list may be faster. A metal complex or silane that any of our cycles doses is taken only in the pose in which it lands, even where a step makes it on the face. Some have a form that is lower by 0.2 to about 2 eV, so such a step can be far too slow. A larger ligand breaks down only by the one or two routes that a rough search with the learned potential PET-MAD found easiest, and takes H in one order. That choice matters: for one Ru precursor, adding other cycles' carbon fragments cut the growth 7 to 600 times, and the precursor's own deposition thousands of times.", "rates": "Harmonic transition-state theory, on the adsorbates' own modes less a saddle's lowest, with those under 50 cm⁻¹ raised to that, and ideal gases with their full entropy. There's no tunnelling, and equivalent paths count once. Diffusion and a molecule's landing in its adsorbed state are assumed to have no barrier. An atom joins or leaves a solid, with no barrier, as a bare adatom. On a flat face a lone one usually lies well above the solid, so the last ligand may leave more easily at a real step or island. A metal atom can also do so with one of the face's O, as at a kink, and in a further run with one halogen. Either can give etching, which may or may not be real. Where DFT's layers of a compound film's own elements, or of Al or Zn, gather into islands, atoms also pass straight between those and the solids, which can speed etching as well as growth, though a step's values are a lone adatom's. Other atoms first have to leave theirs.", "simulation": "Our own mean-field rate equations, with 15 sites a nm² and nothing fitted to measurements, ran from the clean face for up to 100 cycles. Residues can go on building up for thousands, so even a growth that isn't marked as still changing may later fall, or stop. By-products never return, one with a metal, Si or B but no C or H leaves no faster than its vapour pressure in that functional allows (where it isn't also a reactant, and the calculated solids and 100 Pa of O2 can make it up; RPBE's is often many powers of ten above the others', and can give false etching), and the face keeps its structure. In a cycle, residues stay on top and block the face, and a solid that their chemical potentials favour is only noted. The precursor was also run by itself, on the steps that all its cycles on this face share, and once more with its metal's carbides, nitrides, oxides and phosphides free to grow and one atomic layer of the film within reach. Any carbon of its own can also become graphite, with no barrier, in a third such run, and in no other. In those three its own O, and its N except on a nitride, are crowded as its other fragments are. No other solid has a surface of its own, so the model can miss the growth of an oxide that ends a real window. The cycles ended sooner only where they repeated exactly, or were very slow to integrate. Any others are marked as still changing if their deposit varied by over 5% plus 0.005 atoms a nm² in the last 30, unless they swing. A swing's mean can depend on the time steps. Bare foreign adatoms that are under 1e-20 a site name no solid, unless the face also holds islands of them, or bare carbon chains.", "crowding": "A fragment's binding weakens as in DFT's layers of it, or of one with the same two or more atoms other than H, and steeply beyond the densest, which a small cell can make too sharp for a large ligand. Any other, and NH3, is raised by the layer's spreading pressure times its van der Waals footprint, and if it's volatile by at most its binding. Any attraction in DFT's layers is left out, unless single atoms gather into islands. A gas with a calculated vapour pressure counts as volatile above 1e-4 Pa, a sharp switch that can itself start or stop the growth. Only this cycle's own layers lend their curves, so another cycle on this face may crowd the same fragment differently. A molecule that may lie on top of the layer takes almost no room, so one that evaporates slowly can pile up past a layer. A metal complex's saddle is raised as its reactants are, and any other by the mean of its two sides. There are no hydrogen bonds between unlike species, so NH3 and H2O are hindered too much. In 5678 of our rev-vdW-DF2 calculations of a fragment or a saddle in a layer of another, made after this rule was chosen, the mean rise was 0.52 eV, and 0.80 eV by this rule, whose mean error was 0.50 eV (77% of the rises' mean size). 40% of those layers were of O, CO, Cl or F, and 75% on pure metals. A full layer can jam, since a step's products need their whole size in it, which can give a false lack of growth. Growth can be very sensitive to those sizes: making one residue 7% smaller cut one cycle's a hundredfold, and giving fragments that differ only in H their own sizes, in place of one, moved some onsets by over 200 K, in several functionals alike. The model also assumes that H crowds only H, that bare metal atoms crowd only each other, that a co-reactant's own O, N, halogen, Si, B, Al or Zn species crowd only each other (but for O beside a halide or oxide precursor), and that all the rest crowd each other. In DFT's layers those groups do crowd each other. The assumption stands in for a real layer's defects and for reactions on top of it, so the groups' amounts can add up to more than a real face holds. One further run has a single group. Where a layer was calculated in two cells, and its lone fragment binds more strongly in the wider one than in the narrower, that gain is left out, as is any smaller repulsion."}, "checks_against_measurements": ["This model missed our pass mark against published processes (70% of each outcome right, and temperatures within 50 K, better than guessing their median and 75% in order). So did an earlier version, whose cases guided its changes. It ran at its own doses, on flat faces, and is fitted to no case, but wasn't built blind to any. Growth counted, self-limited or not, at any temperature that the paper tried, unless one foreign solid stayed favoured. The figures are rev-vdW-DF2's. Its new cases are too few for a pass. Of 6 processes that grew the metal, it grew it in 3, but all of those are just old cases with one more dose. In 6 that grew an oxide or a nitride, it grew no metal, but nothing else either. For 7 precursors, its temperatures of decomposition were a mean 219 K from the published ones (42% of the absolute temperature; +162 K with its sign), or 120 K (23%; +40 K) if their carbon can become graphite, against 85 K for guessing their median. Many of the published ones are only upper bounds, and one is disputed. On the old cases, which are no test of the changes, it grew the metal in 19 of the 24 that did (RPBE in 4, and rev-vdW-DF2 in 2 if every adsorbate crowds every other), and wrongly in 3 of the 11 that didn't. It was off by 78 K (16%; +58 K) in 18 lowest reported temperatures of growth, against 47 K for guessing, and by 267 K (50%; +255 K) in 8 of decomposition, or 126 K (24%; +37 K) with graphite, against 86 K. Temperatures outside 50 to 650 °C count as those ends, and without graphite 9 of the 15 precursors didn't decompose below 650 °C. Most of the processes that grew the metal burn the ligands of Ru, Rh or Ir, and none confirms the model's growth from a chloride, or of a silicide or an aluminide.", "Against the tabulated enthalpies of 26 whole reactions of 12 precursors (halides, carbonyls and RuO₄), for each molecule of precursor, the mean absolute error was 1.57 eV (47% of the mean size) in rev-vdW-DF2, 1.59 (47%) in r²SCAN+rVV10, 1.94 (57%) in optB88-vdW and 1.76 (52%) in RPBE. Every one was too far uphill in every method, so the methods' spread doesn't show this error. VASP repeated three of them in all but RPBE, and was a further 0.05 to 0.36 eV uphill (2% to 13% of the error). In rev-vdW-DF2, 93 differences between them of over 0.3 eV (5.1 on average) were 15% off, and 95% had the right sign. So rev-vdW-DF2 missed our pass mark (0.5 eV and 15%). For 3 that burn two precursors' ligands, the mean absolute error was 5.53 eV (8.9% of the mean size) in rev-vdW-DF2, 4.46 (7.1%) in r²SCAN+rVV10, 5.67 (9.1%) in optB88-vdW and 4.88 (7.8%) in RPBE. So rev-vdW-DF2 missed our pass mark (the same).", "Against 15 barriers of small molecules on Ru, Rh, Ir and NiAl, derived from measurements (three are those of functionals that match molecular beams, one of them RPBE), the mean absolute error was 0.41 eV (46% of the mean size) in rev-vdW-DF2, 0.50 (55%) in r²SCAN+rVV10, 0.35 (39%) in optB88-vdW and 0.16 (18%) in RPBE. On average rev-vdW-DF2 put the 7 from the gas 0.56 eV (77%) too low, the 5 splittings on the surface 0.29 eV (31%) too low and the 3 recombinations 0.28 eV (22%) too high. In rev-vdW-DF2, 29 differences between them of over 0.2 eV (0.87 on average) were 58% off, and 86% had the right sign. So rev-vdW-DF2 missed our pass mark (0.2 eV and 25%, with differences under 50% off and 85% right in sign). RPBE met it. Trends between faces are barely tested. No measured case had a halogen, a precursor or a large ligand, or was on Mo or a silicide.", "Against 9 binding energies of H, O and small molecules on Ru, Rh and Ir, derived from measurements, the mean absolute error was 0.33 eV (29% of the mean size) in rev-vdW-DF2, 0.49 (43%) in r²SCAN+rVV10, 0.33 (29%) in optB88-vdW and 0.29 (25%) in RPBE. In rev-vdW-DF2, all of them were too strong. RPBE's error is mostly that of NH₃ and two alkanes, which it binds too weakly or not at all. In rev-vdW-DF2, 7 differences between them of over 0.2 eV (0.61 on average) were 25% off, and 100% had the right sign. So rev-vdW-DF2 missed our pass mark (0.2 eV and 25%, with differences under 50% off and 85% right in sign). Trends between faces are barely tested. No measured case had a halogen, a precursor or a large ligand, or was on Mo or a compound."], "this_network": {"fragments": 87, "steps": {"with a saddle": 147, "with no saddle on their lowest proposed path": 1, "with an estimated top": 8, "dropped, since a fragment of theirs falls apart by itself": 3}, "layers": 12}, "how_steps_are_given": "Each functional's list is the reaction energy and the barrier (electronic, in eV), and log10 of the rate constant per second at 200, 300 and 400 °C. All are for the bare face, and count from reactants that lie apart, so crowding changes them. A rate is the constant times each reactant's coverage, and a landing's is for one site at its dose's pressure. The bonds and the prefactor are rev-vdW-DF2's, and the prefactor goes with the electronic barrier at 300 °C. The lists of fastest steps rank only scissions, chosen transfers and desorption, and not additions or most other reverse steps, which may be faster.", "cycle": {"simulation": "rev-vdW-DF2's at 400 °C", "outcome": "self-limited growth", "its last cycle's balance for each Mo atom, to two figures, without traces but with side reactions, which an endless supply of gas can make huge": "MoH2Cp2(g) + 260 H2O2(g) → Mo(s) + 9.4 CO2(g) + 0.48 CO(g) + 220 H2(g) + 230 O2(g) + 47 H2O(g)", "route": "One closed route along that cycle's net flows, for one unit of Mo. Others run beside it, so its net reaction needn't be the balance.", "net": {"reaction": "MoH2Cp2(g) + 10 H2O2(g) → Mo(s) + 10 CO2(g) + 16 H2(g)", "electronic energy, and free energy at 200, 300 and 400 °C with each gas at 1 bar, in eV": {"rev-vdW-DF2": [-26.36, -37.59, -39.34, -41.11], "r²SCAN+rVV10": [-26.23, -37.46, -39.21, -40.98], "optB88-vdW": [-27.02, -38.24, -39.99, -41.77], "RPBE": [-27.85, -39.07, -40.82, -42.6]}, "agreement": "The functionals agree on the sign at 300 °C, where they differ by up to 1.61 eV, or 4% of its mean size.", "by_other_methods": {"about": "Enthalpy at 298 K, partly from measurement. The gases and the solid's free atoms are in each method, in Gaussians, with rev-vdW-DF2's vibrations. The atoms condense by their elements' measured enthalpies of sublimation (CRC Handbook, 2000), and a compound forms from its elements in rev-vdW-DF2. It has no spin–orbit coupling, whose lowering of a heavy atom would put deposition further downhill. No rate or simulation uses it. Against the tabulated enthalpies of 12 reductions of gaseous halides and oxides by H₂, the mean absolute error was 0.46 eV (20% of the mean size) in ωB97M-V, 0.55 (23%) in ωB97M(2) and 0.35 (15%) in CCSD(T). So ωB97M-V missed our pass mark (0.5 eV and 15%). On the 26 reactions by which the slabs' methods were checked, the mean absolute error was 0.72 eV (21% of the mean size) in ωB97M-V, 0.85 (25%) in ωB97M(2) and 0.32 (9.4%) in CCSD(T). On the 3 that burn ligands, the mean absolute error was 1.68 eV (2.7% of the mean size) in ωB97M-V, 1.68 (2.7%) in ωB97M(2) and 0.32 (2.1%) in CCSD(T) (on the 1 that gave a value). No scored case had Rh or Ir.", "enthalpy_at_25_°C_eV": {"CCSD(T)": -29.3, "ωB97M-V": -29.01, "ωB97M(2)": -29.44}}}, "doses": [{"dose": "MoH2Cp2", "sum": "MoH2Cp2(g) → Mo(s) + 6 H2(g) + 5 C2*", "steps": [{"step": "MoH2Cp2(g) → MoH2Cp2*", "rev-vdW-DF2": [-4.62, 0.0, 3.7, 3.7, 3.7], "r²SCAN+rVV10": [-5.03, 0.0, 3.7, 3.7, 3.7], "optB88-vdW": [-4.42, 0.0, 3.7, 3.7, 3.7], "RPBE": [-2.34, 0.0, 3.7, 3.7, 3.7]}, {"step": "MoH2Cp2* → MoHCp2* + H*, with no saddle by assumption", "note": "Many starts of MoH2Cp2* fell apart as they relaxed on the learned potential PET-MAD, so the simulation lets it split and rejoin with no saddle, beside any path that has one. DFT didn't test that.", "reaction_energy_eV": {"rev-vdW-DF2": -0.2, "r²SCAN+rVV10": -0.22, "optB88-vdW": -0.19, "RPBE": -0.21}}, {"step": "MoHCp2* → MoCp2* + H*", "rev-vdW-DF2": [-0.12, 0.1, 12.2, 12.3, 12.4], "r²SCAN+rVV10": [-0.17, 0.11, 12.1, 12.2, 12.3], "optB88-vdW": [-0.11, 0.11, 12.1, 12.2, 12.4], "RPBE": [-0.11, 0.12, 11.9, 12.1, 12.2], "bonds_at_the_saddle": "Mo–H 2.58 Å", "log10_prefactor": 13.2}, {"step": "MoCp2* → Mo(Cp)* + (Cp)*", "rev-vdW-DF2": [-0.1, 0.43, 8.1, 9.0, 9.7], "r²SCAN+rVV10": [-0.09, 0.48, 7.5, 8.6, 9.3], "optB88-vdW": [-0.06, 0.29, 9.6, 10.3, 10.8], "RPBE": [0.15, 0.16, 11.0, 11.4, 11.8], "bonds_at_the_saddle": "Mo–C 3.42 Å", "log10_prefactor": 12.8}, {"step": "Mo(Cp)* → Mo* + (Cp)*", "rev-vdW-DF2": [-0.03, 0.15, 11.0, 11.3, 11.5], "r²SCAN+rVV10": [-0.05, 0.18, 10.7, 11.1, 11.3], "optB88-vdW": [-0.07, 0.11, 11.4, 11.7, 11.9], "RPBE": [-0.12, 0.11, 11.4, 11.6, 11.8], "bonds_at_the_saddle": "Mo–C 3.27 Å", "log10_prefactor": 12.6}, {"step": "(Cp)* → CHCHCHCHCH*", "times": "2", "rev-vdW-DF2": [-0.53, 0.63, 6.7, 7.8, 8.6], "r²SCAN+rVV10": [-0.61, 0.65, 6.6, 7.7, 8.5], "optB88-vdW": [-0.52, 0.66, 6.4, 7.6, 8.4], "RPBE": [-0.46, 0.69, 6.2, 7.4, 8.2], "bonds_at_the_saddle": "C–C 2.00 Å", "log10_prefactor": 13.4}, {"step": "CHCHCHCHCH* → CHCHCCHCH* + H*", "times": "2", "rev-vdW-DF2": [-0.44, 0.43, 10.5, 11.0, 11.4], "r²SCAN+rVV10": [-0.53, 0.4, 10.7, 11.2, 11.6], "optB88-vdW": [-0.42, 0.48, 9.9, 10.5, 11.0], "RPBE": [-0.38, 0.49, 9.8, 10.5, 10.9], "bonds_at_the_saddle": "C–H 1.54 Å", "log10_prefactor": 14.8}, {"step": "CHCHCCHCH* → CHCHCCH* + CH*", "times": "2", "rev-vdW-DF2": [-0.7, 0.56, 7.8, 8.7, 9.4], "r²SCAN+rVV10": [-0.83, 0.51, 8.3, 9.2, 9.8], "optB88-vdW": [-0.64, 0.67, 6.5, 7.7, 8.6], "RPBE": [-0.72, 0.61, 7.2, 8.2, 9.0], "bonds_at_the_saddle": "C–C 1.90 Å", "log10_prefactor": 13.6}, {"step": "CHCHCCH* → C2H2* + CHC*", "times": "2", "rev-vdW-DF2": [-0.95, 0.41, 8.9, 9.6, 10.1], "r²SCAN+rVV10": [-1.09, 0.4, 9.0, 9.7, 10.2], "optB88-vdW": [-0.95, 0.46, 8.4, 9.2, 9.8], "RPBE": [-0.97, 0.46, 8.4, 9.2, 9.8], "bonds_at_the_saddle": "C–C 1.85 Å", "log10_prefactor": 13.2}, {"step": "C2H2* → CHC* + H*", "times": "2", "rev-vdW-DF2": [-0.03, 1.07, 3.5, 5.3, 6.5], "r²SCAN+rVV10": [-0.08, 1.12, 3.0, 4.8, 6.1], "optB88-vdW": [-0.01, 1.1, 3.2, 5.0, 6.3], "RPBE": [0.01, 1.12, 3.0, 4.9, 6.2], "bonds_at_the_saddle": "C–H 1.69 Å", "log10_prefactor": 14.7}, {"step": "CHC* → C2* + H*", "times": "4", "rev-vdW-DF2": [-0.15, 1.0, 3.8, 5.5, 6.6], "r²SCAN+rVV10": [-0.21, 1.02, 3.6, 5.3, 6.5], "optB88-vdW": [-0.14, 1.05, 3.3, 5.1, 6.3], "RPBE": [-0.1, 1.05, 3.3, 5.0, 6.3], "bonds_at_the_saddle": "C–H 1.39 Å", "log10_prefactor": 14.3}, {"step": "CH* → C* + H*", "times": "2", "rev-vdW-DF2": [-0.01, 1.11, 2.3, 4.2, 5.5], "r²SCAN+rVV10": [-0.03, 1.18, 1.5, 3.5, 4.9], "optB88-vdW": [0.04, 1.17, 1.6, 3.6, 5.0], "RPBE": [0.16, 1.24, 0.9, 3.0, 4.5], "bonds_at_the_saddle": "C–H 1.53 Å", "log10_prefactor": 13.9}, {"step": "2 C* → C2*", "rev-vdW-DF2": [-0.13, 1.65, -4.3, -1.3, 0.9], "r²SCAN+rVV10": [-0.1, 1.72, -5.0, -1.9, 0.4], "optB88-vdW": [-0.21, 1.57, -3.5, -0.6, 1.4], "RPBE": [-0.35, 1.39, -1.5, 1.1, 2.8], "bonds_at_the_saddle": "C–C 2.06 Å", "log10_prefactor": 13.2}, {"step": "2 H* → H2*, with no saddle by assumption", "times": "6", "note": "Many starts of H2* fell apart as they relaxed on the learned potential PET-MAD, so the simulation lets it split and rejoin with no saddle, beside any path that has one. DFT didn't test that.", "reaction_energy_eV": {"rev-vdW-DF2": 1.01, "r²SCAN+rVV10": 1.13, "optB88-vdW": 0.99, "RPBE": 0.95}}, {"step": "H2* → H2(g)", "times": "6", "rev-vdW-DF2": [0.4, 0.4, 10.5, 11.1, 11.6], "r²SCAN+rVV10": [0.49, 0.49, 9.5, 10.3, 10.9], "optB88-vdW": [0.35, 0.35, 11.0, 11.6, 11.9], "RPBE": [0.21, 0.21, 12.6, 12.8, 13.0], "log10_prefactor": 14.7}, {"step": "Mo* → Mo(s)", "reaction_energy_eV": {"rev-vdW-DF2": -1.12, "r²SCAN+rVV10": -1.18, "optB88-vdW": -1.03, "RPBE": -0.99}}]}, {"dose": "H2O2", "sum": "10 H2O2(g) + 5 C2* → 10 CO2(g) + 10 H2(g)", "steps": [{"step": "H2O2(g) → 2 OH*", "times": "10", "note": "No minimum was found for H2O2*, whose pieces stand for it.", "rev-vdW-DF2": [-6.26, 0.0, 5.1, 5.1, 5.1], "r²SCAN+rVV10": [-6.75, 0.0, 5.1, 5.1, 5.1], "optB88-vdW": [-6.33, 0.0, 5.1, 5.1, 5.1], "RPBE": [-5.25, 0.0, 5.1, 5.1, 5.1]}, {"step": "OH* → H* + O*", "times": "20", "rev-vdW-DF2": [-1.12, 0.65, 8.0, 8.9, 9.6], "r²SCAN+rVV10": [-1.17, 0.69, 7.6, 8.6, 9.3], "optB88-vdW": [-1.12, 0.7, 7.4, 8.5, 9.2], "RPBE": [-1.11, 0.64, 8.1, 9.0, 9.7], "bonds_at_the_saddle": "O–H 1.16 Å", "log10_prefactor": 14.6}, {"step": "C2* + O* → CCO*", "times": "5", "rev-vdW-DF2": [2.17, 2.7, -15.2, -10.2, -6.7], "r²SCAN+rVV10": [2.36, 2.87, -17.0, -11.7, -8.0], "optB88-vdW": [2.22, 2.74, -15.7, -10.6, -7.0], "RPBE": [1.98, 2.7, -15.2, -10.2, -6.7], "bonds_at_the_saddle": "C–O 1.58 Å", "log10_prefactor": 13.5}, {"step": "CCO* → CO* + C*", "times": "5", "rev-vdW-DF2": [-0.3, 0.84, 4.9, 6.4, 7.5], "r²SCAN+rVV10": [-0.37, 0.89, 4.4, 6.1, 7.2], "optB88-vdW": [-0.3, 0.79, 5.4, 6.9, 7.9], "RPBE": [-0.23, 0.64, 7.0, 8.2, 9.1], "bonds_at_the_saddle": "C–C 1.78 Å", "log10_prefactor": 13.9}, {"step": "C* + O* → CO*", "times": "5", "rev-vdW-DF2": [1.73, 2.56, -13.8, -9.0, -5.7], "r²SCAN+rVV10": [1.88, 2.79, -16.1, -11.0, -7.4], "optB88-vdW": [1.71, 2.54, -13.5, -8.8, -5.5], "RPBE": [1.4, 2.42, -12.3, -7.8, -4.7], "bonds_at_the_saddle": "C–O 1.88 Å", "log10_prefactor": 13.5}, {"step": "CO* + O* → CO2*", "times": "10", "rev-vdW-DF2": [1.47, 1.74, -5.9, -2.7, -0.4], "r²SCAN+rVV10": [1.56, 1.86, -7.2, -3.8, -1.3], "optB88-vdW": [1.51, 1.76, -6.1, -2.8, -0.5], "RPBE": [1.58, 1.77, -6.2, -2.9, -0.6], "bonds_at_the_saddle": "C–O 1.66 Å", "log10_prefactor": 12.6}, {"step": "CO2* → CO2(g)", "times": "10", "rev-vdW-DF2": [1.55, 1.55, 0.1, 3.0, 5.0], "r²SCAN+rVV10": [1.77, 1.77, -2.2, 1.0, 3.3], "optB88-vdW": [1.54, 1.54, 0.2, 3.1, 5.1], "RPBE": [0.58, 0.58, 10.5, 11.6, 12.3], "log10_prefactor": 16.7}, {"step": "2 H* → H2*, with no saddle by assumption", "times": "10", "values": "as above"}, {"step": "H2* → H2(g)", "times": "10", "values": "as above"}]}]}, "competing_reactions": {"fastest_steps_of_each_reactant_and_ligand": {"MoH2Cp2*": [{"step": "MoH2Cp2* → MoHCp2* + H*, with no saddle by assumption", "values": "as above"}, {"step": "MoH2Cp2* → MoHCp2* + H*", "rev-vdW-DF2": [-0.2, 0.12, 12.1, 12.3, 12.5], "r²SCAN+rVV10": [-0.22, 0.15, 11.9, 12.1, 12.3], "optB88-vdW": [-0.19, 0.13, 12.0, 12.2, 12.4], "RPBE": [-0.21, 0.16, 11.8, 12.0, 12.2], "bonds_at_the_saddle": "Mo–H 2.42 Å", "log10_prefactor": 13.4}, {"step": "MoH2Cp2* → MoH2(Cp)* + (Cp)*", "rev-vdW-DF2": [-0.31, 0.31, 9.9, 10.6, 11.0], "r²SCAN+rVV10": [-0.38, 0.3, 10.0, 10.6, 11.0], "optB88-vdW": [-0.39, 0.27, 10.4, 10.9, 11.3], "RPBE": [-0.68, 0.18, 11.3, 11.7, 12.0], "bonds_at_the_saddle": "Mo–C 3.00 Å", "log10_prefactor": 13.3}, {"step": "MoH2Cp2* → MoH2Cp2(g)", "rev-vdW-DF2": [4.62, 4.62, -32.6, -23.8, -17.7], "r²SCAN+rVV10": [5.03, 5.03, -36.9, -27.4, -20.7], "optB88-vdW": [4.42, 4.42, -30.4, -22.0, -16.2], "RPBE": [2.34, 2.34, -8.3, -3.8, -0.7], "log10_prefactor": 16.8}], "(Cp)*": [{"step": "(Cp)* → CHCHCHCHCH*", "values": "as above"}, {"step": "(Cp)* → cyclo[CCHCHCHCH]* + H*", "rev-vdW-DF2": [-0.31, 0.75, 6.2, 7.3, 8.2], "r²SCAN+rVV10": [-0.41, 0.75, 6.2, 7.4, 8.2], "optB88-vdW": [-0.29, 0.8, 5.7, 6.9, 7.8], "RPBE": [-0.27, 0.78, 5.9, 7.1, 8.0], "bonds_at_the_saddle": "C–H 1.51 Å", "log10_prefactor": 14.0}, {"step": "(Cp)* + O* → cyclo[CCHCHCHCH]* + OH*", "rev-vdW-DF2": [0.81, 1.51, -2.2, 0.4, 2.3], "r²SCAN+rVV10": [0.76, 1.51, -2.2, 0.4, 2.3], "optB88-vdW": [0.82, 1.55, -2.6, 0.1, 2.0], "RPBE": [0.83, 1.5, -2.1, 0.5, 2.4], "bonds_at_the_saddle": "C–H 1.58 Å, H–O 1.16 Å", "log10_prefactor": 13.7}]}, "the_precursor_alone": {"about": "One dose and purge of the precursor on the clean face at 400 °C, in rev-vdW-DF2's simulation.", "gases_given_off_less_taken_up_per_nm2": {"H2(g)": 8.6, "MoH2Cp2(g)": -1.5, "C2H2(g)": 0.011, "CpH(g)": 0.0056}, "left_on_each_nm2": {"C2*": 6.4, "C*": 0.84, "CCHCHCC*": 0.23}, "one_of_its_routes": "MoH2Cp2(g) → Mo(s) + 6 H2(g) + 5 C2*", "steps": [{"step": "MoH2Cp2(g) → MoH2Cp2*", "values": "as above"}, {"step": "MoH2Cp2* → MoHCp2* + H*, with no saddle by assumption", "values": "as above"}, {"step": "MoHCp2* → MoCp2* + H*", "values": "as above"}, {"step": "MoCp2* → Mo(Cp)* + (Cp)*", "values": "as above"}, {"step": "Mo(Cp)* → Mo* + (Cp)*", "values": "as above"}, {"step": "(Cp)* → CHCHCHCHCH*", "times": "2", "values": "as above"}, {"step": "CHCHCHCHCH* → CHCHCCHCH* + H*", "times": "2", "values": "as above"}, {"step": "CHCHCCHCH* → CHCHCCH* + CH*", "times": "2", "values": "as above"}, {"step": "CHCHCCH* → C2H2* + CHC*", "times": "2", "values": "as above"}, {"step": "C2H2* → CHC* + H*", "times": "2", "values": "as above"}, {"step": "CHC* → C2* + H*", "times": "4", "values": "as above"}, {"step": "CH* → C* + H*", "times": "2", "values": "as above"}, {"step": "2 C* → C2*", "values": "as above"}, {"step": "2 H* → H2*, with no saddle by assumption", "times": "6", "values": "as above"}, {"step": "H2* → H2(g)", "times": "6", "values": "as above"}, {"step": "Mo* → Mo(s)", "values": "as above"}]}, "by_thermodynamics": {"about": "Each reactant's most favourable overall reaction by itself or with the film, whatever its rate, among the calculated solids and this network's gases, by rev-vdW-DF2's free energy at 300 °C.", "MoH2Cp2": {"reaction": "19 Mo(s) + MoH2Cp2(g) → 10 Mo2C(s) + 6 H2(g)", "electronic energy, and free energy at 200, 300 and 400 °C with each gas at 1 bar, in eV": {"rev-vdW-DF2": [-7.08, -11.15, -11.71, -12.3], "r²SCAN+rVV10": [-6.01, -10.07, -10.64, -11.23], "optB88-vdW": [-6.64, -10.7, -11.27, -11.86], "RPBE": [-4.25, -8.32, -8.88, -9.47]}, "agreement": "The functionals agree on the sign at 300 °C, where they differ by up to 2.83 eV, or 27% of its mean size."}, "H2O2": {"reaction": "Mo(s) + H2O2(g) → MoO2(s) + H2(g)", "electronic energy, and free energy at 200, 300 and 400 °C with each gas at 1 bar, in eV": {"rev-vdW-DF2": [-4.86, -4.71, -4.64, -4.57], "r²SCAN+rVV10": [-5.14, -4.99, -4.92, -4.85], "optB88-vdW": [-5.19, -5.03, -4.96, -4.9], "RPBE": [-3.96, -3.8, -3.73, -3.66]}, "agreement": "The functionals agree on the sign at 300 °C, where they differ by up to 1.23 eV, or 27% of its mean size."}}, "decomposition_in_the_gas": {"method": "Single points in Gaussian bases in our DFT code, on PBE0-D3(BJ) structures, for the single steps that a search with the learned potential OrbMol-v2 found likeliest. Saddles have transition-state theory's rates, and bonds that break without one a ceiling, from rejoining at every collision. The rates are for 10 Pa of the vapour in 100 Pa of N2, and are forward ones alone, so less is lost where the products rejoin. Surfaces, chains and routes of several steps aren't counted, and can be far faster. Against 5 measured rates of silanes' and aluminium alkyls' eliminations at high pressure, the rates were off by a mean factor of 18.1 in ωB97M-V, 19.8 in PBE0-D3(BJ) and 86.0 in r²SCAN-D4. As free-energy barriers, in ωB97M-V, 8 differences between them of over 0.2 eV (0.68 on average) were 29% off, and 100% had the right sign. So ωB97M-V missed our pass mark (tenfold, with differences under 50% off and 85% right in sign). No transition metal's rate was checked, nor the slowing at low pressure. These rates aren't in the simulation.", "MoH2Cp2": {"fastest_at_400_°C": "MoH2Cp2 → MoCp2 + H2", "doubts": ["Some of these results are doubtful; see the notes after them."], "log10 of a ceiling on the calculated channels' forward rate per second at 200, 300 and 400 °C": {"ωB97M-V": [-1.3, 1.6, 3.7], "PBE0-D3(BJ)": [-1.9, 1.2, 3.3], "r²SCAN-D4": [-2.4, 0.8, 3.0], "ωB97M(2)": [-4.0, -0.6, 1.8]}, "notes_on_the_results": {"doubts": ["The fastest channel, MoH2Cp2 → MoCp2 + H2, needs a change of spin, so its real rate may be lower by many powers of ten.", "CCSD(T)'s barrier of MoH2Cp2 → MoCp2 + H2 isn't given, as its restricted orbitals can't hold opposed spins."]}}, "H2O2": {"fastest_at_400_°C": "H2O2 → 2 OH", "doubts": ["The total lacks H2O2 → H2 + O2, which has no rate but may be faster."], "log10 of a ceiling on the calculated channels' forward rate per second at 200, 300 and 400 °C": {"ωB97M-V": [-11.9, -8.1, -5.5], "PBE0-D3(BJ)": [-11.1, -7.5, -4.9], "r²SCAN-D4": [-10.5, -7.0, -4.5], "ωB97M(2)": [-12.1, -8.3, -5.6], "CCSD(T)": [-11.5, -7.8, -5.2]}}}}, "simulated_growth": {"about": "Simulated every 25 °C. Growth is the metal's atoms a nm² in the last cycle, and counts from 0.15. It's unlimited, as in chemical vapour deposition, if it's over 30 or if a dose of the precursor by itself still deposits over a quarter as much after 200 to 1,900 s of it, on the shared steps, which lack any traps or routes that this cycle's add. That deposit may then still be changing, by tenfold or more. What one reactant deposits otherwise is named at about that share, and etching is a net loss of the metal. Such rates assume an endless supply of gas. Self-limited growth needn't be saturated, since the cycle may clear the residues that stop a reactant by itself. A window is where growth is self-limited, the metal's share of the deposit is within 9 at.% of the film's, the precursor doesn't go on depositing with its residues, and no foreign solid is named. One is named only if it's favoured at the end of every dose (in unlimited growth, of the precursor's), among the elements and the incomplete set of compounds, nearly all binary, that were calculated. The face also has to hold over one atom a nm² of each of its foreign elements, even if only in whole ligands, so a solid may be favoured within a window too. Of several, the one that gains most for each of its atoms is named, though another may be more stable. All four functionals put every checked deposition from a halide, a carbonyl or RuO4 too far uphill, by about half of its enthalpy's mean size, so a lack of growth, or etching, may be false even where they agree.", "doubt": "As the precursor lands, a ligand already lets go of much of its hold on the metal, so its binding includes that, and its first barriers aren't those of the whole molecule. Whether a search finds such a form is partly chance, and can make similar precursors' binding differ by over 2 eV. The precursor's carbon has no sink in the model's main runs, so any that stays shuts the face, and limits the growth by assumption. A lack of deposition by the precursor alone, or a window's upper end, is therefore no sign that it's stable. In the other limit, if its carbon can also become graphite with no barrier, which may be too easy, the precursor alone first goes on depositing at 75 °C in rev-vdW-DF2. Only bare C atoms and chains become graphite, so any other fragments can jam the face, and delay that by over 100 K. Near or below the simulated amounts of O*, DFT's layers rebuild the face or react, so their saturation is unsure, and a real face may go on reacting. Whether rev-vdW-DF2 has a window rests on which adsorbates are assumed to crowd each other.", "rev-vdW-DF2": {"outcomes": {"50 to 175 °C": "no growth of Mo, with solid MoO2 favoured", "200 to 350 °C": "self-limited growth, with solid MoO2 favoured", "375 to 650 °C": "self-limited growth"}, "°C": [100, 150, 200, 250, 300, 350, 400], "Mo in a cycle": [0, 0, 1.7, 1.7, 1.7, 1.6, 1.6], "Mo from the precursor alone, with no sink for its carbon": [0, 0, 0, 0, 0, 0, 0], "Mo from the precursor alone, if its residues can form solids, and its carbon graphite, with no barrier": [0.98, 12, 17, 18, 100, 930, 130000], "C left in broken ligands by its first dose": [17, 16, 16, 16, 15, 15, 15], "at_175_°C_where_the_cycles_give_no_growth": {"left_on_each_nm2": {"O*": 16, "MoO(Cp)*": 2.5, "H*": 0.11}}}, "r²SCAN+rVV10": {"outcomes": {"50 to 200 °C": "no growth of Mo, with solid MoO2 favoured", "225 to 400 °C": "self-limited growth, with solid MoO2 favoured", "425 to 650 °C": "self-limited growth"}, "°C": [100, 150, 200, 250, 300, 350, 400], "Mo in a cycle": [0, 0, 0, 1.8, 1.7, 1.7, 1.6], "Mo from the precursor alone, with no sink for its carbon": [0, 0, 0, 0, 0, 0, 0], "Mo from the precursor alone, if its residues can form solids, and its carbon graphite, with no barrier": [0.37, 4.4, 26, 17, 61, 510, 130000], "C left in broken ligands by its first dose": [17, 17, 16, 16, 16, 15, 15], "at_200_°C_where_the_cycles_give_no_growth": {"left_on_each_nm2": {"O*": 16, "MoO(Cp)*": 2.5, "H*": 0.46}, "most_limiting_step": "The face is still slowly filling with C, of which the doses remove less than they bring."}}, "optB88-vdW": {"outcomes": {"50 to 175 °C": "no growth of Mo, with solid MoO2 favoured", "200 to 375 °C": "self-limited growth, with solid MoO2 favoured", "400 to 650 °C": "self-limited growth"}, "°C": [100, 150, 200, 250, 300, 350, 400], "Mo in a cycle": [0, 0, 1.6, 1.7, 1.6, 1.6, 1.6], "Mo from the precursor alone, with no sink for its carbon": [0, 0, 0, 0, 0, 0, 0], "Mo from the precursor alone, if its residues can form solids, and its carbon graphite, with no barrier": [0.056, 0, 16, 14, 26, 180, 1400], "C left in broken ligands by its first dose": [17, 16, 16, 16, 16, 15, 15], "at_175_°C_where_the_cycles_give_no_growth": {"left_on_each_nm2": {"O*": 16, "MoO(Cp)*": 2.4, "H*": 0.053}}}, "RPBE": {"outcomes": {"50 to 150 °C": "no growth of Mo, with solid Mo4O11 favoured", "175 to 275 °C": "self-limited growth, with solid Mo4O11 favoured", "300 to 650 °C": "self-limited growth"}, "°C": [100, 150, 200, 250, 300, 350, 400], "Mo in a cycle": [0, 0.023, 1.3, 1.3, 1.3, 1.3, 1.2], "Mo from the precursor alone, with no sink for its carbon": [0, 0, 0, 0, 0, 0, 0], "Mo from the precursor alone, if its residues can form solids, and its carbon graphite, with no barrier": [0.16, 6.5, 11, 120, 1600, 17000, 130000], "still_changing_in_the_last_cycle": "125 to 175 °C", "earlier_cycles_that_did_grow_where_the_last_doesn't,_if_ten_or_more": {"125 °C": 61, "150 °C": 78}, "C left in broken ligands by its first dose": [14, 14, 13, 13, 13, 12, 12], "at_150_°C_where_the_cycles_give_no_growth": {"left_on_each_nm2": {"O*": 14, "MoO(Cp)*": 2.3, "C2*": 0.15}, "most_limiting_step": "None was confirmed. Making Mo(Cp)* → Mo* + (Cp)* ten times faster both ways raises the growth a few cycles later from 0.0017 to 0.017, the most of 1 tried that pile up no residue, but that gain fades. Over the last 20 of 200 more cycles the mean growth is 4e-06 with that haste, and 3.2e-07 without. No other step was followed so long."}}, "rev-vdW-DF2, if every adsorbate crowds every other": {"50 to 200 °C": "no growth of Mo, with solid C favoured", "225 to 650 °C": "no growth of Mo, with solid MoO2 favoured"}}, "one_simulated_cycle": {"about": "Cycle 3 of rev-vdW-DF2's simulation at 400 °C, on each nm². Only the largest amounts are given.", "doses": [{"dose": "MoH2Cp2", "gases_given_off_less_taken_up": {"H2(g)": 9.1, "MoH2Cp2(g)": -1.6, "CO(g)": 0.53, "CO2(g)": 0.3, "CpH(g)": 0.021, "C2H2(g)": 0.014}, "left_after_its_purge": {"O*": 14, "C2*": 6.4, "C*": 0.84, "CCHCHCC*": 0.23}}, {"dose": "H2O2", "gases_given_off_less_taken_up": {"H2O2(g)": -410, "O2(g)": 360, "H2(g)": 340, "H2O(g)": 74, "CO2(g)": 14, "CO(g)": 0.22}, "left_after_its_purge": {"O*": 15}}]}, "simulated_window_up_to_400_°C": {"rev-vdW-DF2": "375 to 400 °C", "r²SCAN+rVV10": "none", "optB88-vdW": "400 °C", "RPBE": "300 to 400 °C", "agreement": "The functionals disagree on whether there is one.", "rev-vdW-DF2, if every adsorbate crowds every other": "none", "what the precursor's own deposition leaves of each window if its carbon can also become graphite with no barrier": {"rev-vdW-DF2": "none", "optB88-vdW": "none", "RPBE": "none"}, "caveat": "Within rev-vdW-DF2's window, a long dose of the precursor by itself favours solid C. It might go on decomposing on that solid, which the model can't show, so a real window may end far lower.", "solids_within_a_cycle": "At 400 °C rev-vdW-DF2 favours solid C after MoH2Cp2, by 1.32 eV an atom; and MoO2 after H2O2, by 1.44 eV an atom. The model keeps such atoms on top, for another dose to remove, so a real film may be less pure, or that solid.", "self-limited growth, without the window's other conditions": {"rev-vdW-DF2": "200 to 400 °C", "r²SCAN+rVV10": "225 to 400 °C", "optB88-vdW": "200 to 400 °C", "RPBE": "175 to 400 °C"}}}